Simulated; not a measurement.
{"formula": "Cu2ZnGeS3Se", "space_group": "I-42m", "property": "random alloy", "of": {"alloy": "Cu2ZnGe(S1-xSex)4", "x": 0.25}, "method": {"name": "r²SCAN on a special quasirandom cell of 96 atoms, at 0 K and without the entropy of mixing; the gap is HSE06's without spin–orbit coupling, self-consistent on one k-point, plus what a dense mesh adds in the end members, and with degenerate band edges averaged", "program": "The DFT code, and icet 4.0 for the arrangement", "known_error": "In our tests on 80 compounds of Cu or Ag, HSE06 missed the measured gap by 0.35 eV on average, and was usually too narrow; in 15 alloys, mostly of tetrahedral semiconductors, its bowing was 0.2 eV off on average."}, "notes": ["The distances are means over each shared site's 4 nearest atoms.", "Coordinates of k are in the reciprocal axes of the conventional cell."], "values": {"band_gap_eV": 1.41, "band_gap_with_spin_orbit_eV": null, "gap_type": "direct", "valence_top_at": "Γ", "conduction_bottom_at": "Γ", "gaps_to_the_conduction_edge_at_other_points_eV": {"zone-boundary point k = (0.5, 0.5, 0)": 1.62}, "bowing_at_this_x_eV": 0.14, "end_members_gaps_in_this_structure_eV": {"Cu2ZnGeS4": 1.64, "Cu2ZnGeSe4": 0.81}, "mixing_energy_meV_per_atom": 5.8, "interaction_parameter_eV_per_shared_site": 0.061, "formation_energy_eV_per_atom": -0.524, "density_g_per_cm3": 4.74, "volume_Å3_per_atom": 19.28, "volume_above_vegards_law_percent": -0.1, "mean_nearest_neighbour_distances_Å": {"Cu–S": 2.28, "Cu–Se": 2.4, "Zn–S": 2.36, "Zn–Se": 2.45, "Ge–S": 2.27, "Ge–Se": 2.38}}, "structure": {"cell": {"a": 5.353, "c": 10.77}, "sites": [["Cu", "4d", 0, 0.5, 0.25], ["Zn", "2a", 0, 0, 0], ["Ge", "2b", 0, 0, 0.5], [{"S": 0.75, "Se": 0.25}, "8i", 0.2429, 0.2429, 0.3725]], "relaxed_in": "r²SCAN", "starting_structure": "one between the relaxed Cu2ZnGeS4 and Cu2ZnGeSe4, both begun in the structure of Cu2ZnGeS4, which is a calculated one from the Materials Project"}, "ground_state": {"method": "r²SCAN", "program": "dft", "energy_above_hull_meV_per_atom": 12}, "notes_on_the_results": {"notes": ["The gap with spin–orbit coupling has no value, since an end member's gap in r²SCAN is too narrow for the coupling's change to be told. Taken as it stands, the coupling's change of −0.02 eV would give 1.39 eV.", "Among measured and predicted phases the hull is of Cu2ZnGeS4 (I-4), Cu5Ge2Se7 (C2), ZnS (F-43m), GeSe2 (P2_1/c) and Ge, and lies 6 meV per atom below the end members in this structure, from which the mixing energy is taken.", "The structure is the supercell's average, in Cu2ZnGeS4's symmetry, and the atoms lie up to 0.20 Å from its sites. A learned potential took the relaxation's first steps, and DFT finished it.", "The formation energy is relative to fcc Cu, hcp Zn, diamond Ge, orthorhombic S₈ and trigonal Se."]}, "run_times": {"this_property": ["r²SCAN single point, 3 runs (8 atoms): from 7 s (245 k-points) to 20 s (75 k-points, spin-polarised) on 4 vCPUs (Intel Xeon), summing to 35 s.", "r²SCAN relaxation (8 atoms, 147 k-points, 4 steps): 9 s on 4 vCPUs (Intel Xeon 6975P-C).", "r²SCAN single point with band energies, 2 runs (8 atoms, 147 k-points): 4 s (bands at 3 k-points) and 18 s (bands at 90 k-points) on 4 vCPUs (Intel Xeon 6975P-C).", "The learned potential PET-MAD, first guess at the structure, which DFT may not use (8 atoms): 15 s on 4 vCPUs (AMD EPYC).", "r²SCAN single point, 7 runs (8 atoms): from 9 s (200 k-points, light settings) to 26 s (600 k-points) on 4 vCPUs (AMD EPYC), summing to 95 s.", "r²SCAN relaxation (8 atoms, 245 k-points, 4 steps): 24 s on 4 vCPUs (AMD EPYC).", "r²SCAN relaxation (96 atoms, 2×2×2 k-mesh, 4 steps): 99 s on 16 vCPUs (AMD EPYC).", "r²SCAN single point with band energies, 5 runs (8 atoms): from 5 s (12 k-points, bands at 2 k-points) to 26 s (245 k-points, bands at 114 k-points) on 4 vCPUs (AMD EPYC), summing to 64 s.", "r²SCAN single point with band energies (96 atoms, 1 k-point, bands at 3 k-points): 28 s on 16 vCPUs (AMD EPYC).", "The learned potential PET-MAD, relaxations of the shaken end members, with the choice of their supercell (96 atoms): 69 s on 4 vCPUs (AMD EPYC).", "HSE06 single point with band energies (8 atoms, 5×5×5 k-mesh, bands at 2 k-points): 31 s on 16 vCPUs (AMD EPYC).", "HSE06 single point with band energies, 3 runs (8 atoms, bands at 2 k-points): from 12 s (12 k-points) to 31 s (5×5×5 k-mesh) on 16 vCPUs (AMD EPYC), summing to 61 s.", "icet and the learned potential PET-MAD, search for a special quasirandom structure, and its relaxation to start DFT from (96 atoms): 37 s on 4 vCPUs (AMD EPYC).", "r²SCAN+SOC single point with band energies, 2 runs (8 atoms, 12 k-points, bands at 2 k-points): 13 to 19 s each on 4 vCPUs (AMD EPYC).", "HSE06 single point with unfolded bands (96 atoms, 1 k-point, bands at 2 k-points): 18 min on 32 vCPUs (AMD EPYC).", "Together these used 11 vCPU-hours.", "Its runs, timed or not, include those on its pure end members."]}}